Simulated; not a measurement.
{"formula": "AgCd2GaS4", "space_group": "Pmn2_1", "property": "surface energy and band edges", "of": {"face": "(1 0 0)", "terminations": ["AgGaS2, with S at 1.90 Å beneath it as cut", "S, with 2 Cd at 0.14 Å beneath it as cut"]}, "method": {"name": "r²SCAN on a slab, with HSE06 for the band edges that are marked so", "program": "dft", "known_error": "In our tests on ten faces, ionisation energies were on average 0.4 eV off in HSE06 and 0.8 in r²SCAN, and up to 1.1 and 1.7 too low (MgO), and seven faces' affinities 0.3 and 0.4 eV off on average, and up to 0.9 and 1.2; the surface energy is untested."}, "notes": ["The cut breaks 4.4 Cd–S (2.53 to 2.54 Å), 2.2 Ag–S (2.58 Å) and 2.2 Ga–S (2.28 Å) bonds per nm², for the two new faces together.", "The slab's two sides differ, so its energy and stress are their means, and any pair of numbers is in the order of the terminations.", "The slab is bare and stoichiometric. A learned potential (PET-OMat) chose its cut and starting positions, from which r²SCAN relaxed it, with its middle held. A reconstruction may have been missed.", "The remaining notes are on the crystal's structure and ground state.", "r²SCAN puts Cu's and Ag's filled d levels too high, so such a compound's gap is typically 0.6 to 1.1 eV too narrow, and can close."], "structure": {"cell": {"a": 8.179, "b": 6.925, "c": 6.632}, "sites": [["Ag", "2a", 0, 0.1595, 0], ["Cd", "4b", 0.2471, 0.324, 0.496], ["Ga", "2a", 0, 0.8227, 0.4998], ["S", "2a", 0, 0.1338, 0.6144], ["S", "2a", 0, 0.8198, 0.1556], ["S", "4b", 0.2325, 0.675, 0.6125]], "relaxed_in": "r²SCAN", "starting_structure": "a measured one from the Crystallography Open Database", "slab": {"atoms": 48, "thickness_A": 24.5, "surface_cell": {"a": 6.63, "b": 6.93, "gamma": 90.0}}}, "values": {"mean_surface_energy_J_per_m2": 0.43, "ionisation_energy_eV": [6.19, 6.12], "electron_affinity_eV": [4.6, 4.54], "ionisation_energy_hse06_eV": [6.62, 6.56], "electron_affinity_hse06_eV": [4.4, 4.34], "mean_tensile_surface_stress_averaged_over_directions_N_per_m": 0.2, "outer_atoms_move_out_from_slab_middle_A": [{"Ag": -0.51, "Ga": -0.52, "S": 0.14}, {"S": 0.29}]}, "ground_state": {"method": "r²SCAN", "program": "dft", "energy_above_hull_meV_per_atom": 0, "magnetic_order": "none"}, "run_times": {"this_property": ["The learned potential PET-OMat, first guess at the structure, which DFT may not use (16 atoms): 6 s on 4 vCPUs (AMD EPYC).", "The learned potential PET-OMat, screening and relaxations of candidate slabs, 3 runs (at most 128 atoms): from 40 s (1 face) to 6.5 min (14 faces) on 16 vCPUs (AMD EPYC), summing to 8.1 min.", "r²SCAN relaxation in a fixed cell, 8 runs (cell with vacuum): from 33 s (32 atoms, 6 k-points, 3 steps) to 4.9 min (48 atoms, 6 k-points, 5 steps) on 16 vCPUs, summing to 19 min.", "r²SCAN single point, 10 runs: from 10 s (16 atoms, 36 k-points) to 74 s (32 atoms, 8 k-points, cell with vacuum) on 4 vCPUs (AMD EPYC), summing to 5.5 min.", "r²SCAN single point, 6 runs (cell with vacuum): from 36 s (32 atoms, 12 k-points) to 1.8 min (48 atoms, 12 k-points) on 16 vCPUs, summing to 7.5 min.", "r²SCAN single point with band energies, 4 runs (48 atoms, cell with vacuum): from 3.5 min (12 k-points, bands at 16 k-points) to 4.2 min (12 k-points, bands at 20 k-points) on 16 vCPUs, summing to 16 min.", "r²SCAN single point with band energies, 2 runs (16 atoms, bands at 1 k-point): 11 s (24 k-points) and 14 s (36 k-points) on 4 vCPUs (AMD EPYC).", "HSE06 single point, 5 runs: from 88 s (16 atoms, 36 k-points) to 12 min (32 atoms, 4 k-points, cell with vacuum) on 16 vCPUs (AMD EPYC), summing to 31 min.", "Together these used 22 vCPU-hours.", "These runs were for 4 cuts of its faces together."]}}